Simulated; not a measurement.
{"formula": "ErPaMoO6", "space_group": "P4_2nm", "property": "magnetic ground state among collinear orders", "method": {"name": "r²SCAN", "program": "our DFT code", "known_error": "On insulators without a U in our tests, it told rightly whether a magnet has a net moment or is an antiferromagnet in 124 of 135, missed measured ordered moments by 0.4 μB on average, and gave an order to 9 of 22 that really have none. Its competing phases and elements may have used any of our builds. Put on one zero, their energies agreed within 0.13 meV per atom in nine of ten, but about one magnetic run in fifty ended in another state."}, "notes": ["The moments are spins alone, and a site's is that within a sphere whose radius is about 0.4 of its atom's shortest bond. That holds only a third to three quarters of a 4d or 5d ion's spin.", "A label such as O1 counts that element's sites, in the structure's order.", "The values with spin–orbit coupling rest on a further run, with no atom moved and the spins started along c. All the others leave it out. That run, and the one without it on the same k-points, are VASP's in r²SCAN, since our DFT code can't add it with our PAW files that hold 4f electrons in the core. VASP's hold them there too.", "Few compounds of Pa have been made, so a missing competing phase is likelier than usual.", "Er is calculated as trivalent, with its 4f electrons held in the core, so their moment and levels are left out. Its PAW file is pslibrary's, regenerated with an added f projector that was set by agreement with VASP.", "The ground state's values with spin–orbit coupling are our DFT code's without it, plus the changes that VASP finds in r²SCAN, since our DFT code can't add it with our PAW files that hold 4f electrons in the core."], "caution": "Some of these results are doubtful; see the notes after them.", "structure": {"cell": {"a": 4.939, "c": 10.123}, "sites": [["Er", "2a", 0, 0, 0], ["Pa", "2a", 0, 0, 0.3349], ["Mo", "2a", 0, 0, 0.6675], ["O", "4c", 0.1847, 0.1847, 0.5105], ["O", "4c", 0.1908, 0.1908, 0.8246], ["O", "4c", 0.2097, 0.2097, 0.172]], "relaxed_in": "r²SCAN", "starting_structure": "a calculated one from the Alexandria database"}, "values": {"magnetic_order_without_4f_moments": "ferromagnetic", "kind_of_order_is_decided_in_this_method": false, "net_moment_without_4f_moments_μB_per_formula_unit": 2.0, "magnetisation_without_4f_moments_T": 0.19, "site_moments_without_4f_moments_μB": {"Pa": 0.08, "Mo": 1.04, "O1": 0.03, "O2": 0.02}, "with_spin_orbit": {"sizes_of_spin_moments_without_4f_moments_μB": {"Mo": 1.04}, "net_spin_moment_without_4f_moments_μB_per_formula_unit": 1.99}, "without_it_on_the_same_k_points": {"sizes_of_spin_moments_without_4f_moments_μB": {"Mo": 1.04}, "net_spin_moment_without_4f_moments_μB_per_formula_unit": 2.0}, "list_of_orders_from_another_structure_or_filling": [{"order": "spins opposed in half of the Mo–Mo pairs at 4.94 Å and half at 6.14 Å", "energy_meV_per_magnetic_atom": -3.3}, {"order": "spins opposed in all of the Mo–Mo pairs at 4.94 Å and half at 6.14 Å", "energy_meV_per_magnetic_atom": -1.9}, {"order": "spins opposed in none of the Mo–Mo pairs at 4.94 Å and all at 6.14 Å", "energy_meV_per_magnetic_atom": -0.4}, {"order": "spins opposed in none of the Mo–Mo pairs at 4.94 Å and half at 6.14 Å", "energy_meV_per_magnetic_atom": -0.2}, {"order": "parallel spins", "energy_meV_per_magnetic_atom": 0}]}, "ground_state": {"method": "r²SCAN", "program": "our DFT code", "energy_above_hull_meV_per_atom": 188}, "notes_on_the_results": {"notes": ["By their coarse meshes of k-points, the list's energies can be several meV off.", "The runs in the list of orders had another structure, spin state or filling of the orbitals than the ground state, so their energies don't measure the coupling of its spins.", "The magnetic order is undecided, since an order that lay near or below parallel spins in rougher runs has no final run on this structure. The values are for the lowest that has one.", "This is the lowest state found from eight collinear starts. The list's distances and energies, per Mo, are from rougher runs with fewer k-points, on the structure to which parallel spins first relaxed. With the two compared states relaxed and with the full k-points, the best other state lies 3.9 meV per Mo higher. The list leaves out further states, from +3.3 up.", "Parallel spins gain 65 meV per Mo by a distortion that changes the crystal's symmetry, to which an opposed order led.", "A distortion to a lower symmetry strains the crystal by up to 0.7% and shifts atoms by up to 0.04 Å, which is averaged out in the structure that is given. Before that averaging, Mo has 6 O at 1.99 to 2.11 Å.", "Another order, which lay 1.9 meV per Mo below parallel spins in the rougher runs, has no final run on this state's structure. So their lead may be smaller.", "The ground state's band edges weren't searched for again with spin–orbit coupling, so its gap with that may be too wide.", "Without a U, the gap in r²SCAN of a compound with moments on an open d shell can be several times too narrow."]}}